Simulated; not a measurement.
{"formula": "KSb(PO4)2", "space_group": "R-3", "property": "electronic permittivity and Born charges", "method": {"name": "HSE06 perturbation theory, with the ions held, on the structure from r²SCAN", "program": "dft", "known_error": "In our tests of HSE06 on 19 crystals without moments, the electronic permittivity was typically 2% from the measured one, and at worst 35% too low."}, "notes": ["The indices and the reflectance, at normal incidence, hold well below the gap and above the vibrations, and the polarisability is by Clausius and Mossotti's relation. A single permittivity is a mean over directions, and the single index and the reflectance follow from the mean electronic permittivity. The principal indices are listed lowest first, and the birefringence is their spread.", "Tensors have x along a and y in the plane of a and b, and a Born tensor is that of the atom at its site's listed position, with a row for each direction of the field. An element's sites are numbered in the structure's order.", "The structure's stability wasn't tested in HSE06.", "The values leave out spin–orbit coupling.", "The remaining notes are on the crystal's structure and ground state.", "The gap in r²SCAN is typically 20 to 30% too narrow, by our tests."], "structure": {"cell": {"a": 4.784, "c": 25.423}, "sites": [["K", "3a", 0, 0, 0], ["Sb", "3b", 0, 0, 0.5], ["P", "6c", 0, 0, 0.2355], ["O", "6c", 0, 0, 0.2936], ["O", "18f", 0.017, 0.3787, 0.8792]], "relaxed_in": "r²SCAN", "starting_structure": "a calculated one from the Materials Project"}, "values": {"electronic_permittivity": 2.55, "refractive_index": 1.6, "principal_refractive_indices": [1.581, 1.607, 1.607], "birefringence": 0.025, "reflectance_below_the_gap": 0.053, "electronic_polarisability_Å3_per_formula_unit": 13.7, "electronic_permittivity_tensor": [[2.58, 0, 0], [0, 2.58, 0], [0, 0, 2.5]], "born_charges_e": [{"site": "K", "mean": 1.26, "tensor": [[1.2, 0, 0], [0, 1.2, 0], [0, 0, 1.37]]}, {"site": "Sb", "mean": 4.73, "tensor": [[5.25, -0.66, 0], [0.66, 5.25, 0], [0, 0, 3.68]]}, {"site": "P", "mean": 3.6, "tensor": [[3.73, 0.7, 0], [-0.7, 3.73, 0], [0, 0, 3.35]]}, {"site": "O1", "mean": -1.41, "tensor": [[-1.13, -0.08, 0], [0.08, -1.13, 0], [0, 0, -1.97]]}, {"site": "O2", "mean": -1.73, "tensor": [[-2.08, -0.82, -0.72], [-0.63, -1.8, -0.47], [-0.57, -0.44, -1.3]]}]}, "ground_state": {"method": "r²SCAN", "program": "dft", "energy_above_hull_meV_per_atom": 0, "magnetic_order": "none"}, "run_times": {"this_property": ["HSE06 single point (12 atoms, 25 k-points): 9 s on 16 vCPUs (Intel Xeon).", "HSE06 DFPT permittivity and Born charges with their ground state (12 atoms, 25 k-points, further k-points of its own for the field's response): 41 s on 16 vCPUs (Intel Xeon).", "Together these used 13 vCPU-minutes."]}}